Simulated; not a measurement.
{"formula": "MgSnO3", "space_group": "R3c", "property": "effective masses", "method": {"name": "r²SCAN without spin–orbit coupling or phonons, as the bare bands' conductivity masses, averaged over each edge's carriers at 300 K", "program": "The DFT code and BoltzTraP2 26.3.1", "known_error": "In our tests against HSE06 with spin–orbit coupling, r²SCAN's mean masses were 8% off for the electrons of 12 semiconductors and 13% off for the holes of nine, which were mostly too light."}, "notes": ["A carrier's mass is the harmonic mean over directions.", "The distance to the next band is the least at one k-point, among the states within 0.1 eV of the edge.", "Coordinates of k are in the reciprocal axes of the conventional cell.", "The remaining notes are on the crystal's structure and ground state.", "The gap in r²SCAN is typically 20 to 30% too narrow, by our tests."], "structure": {"cell": {"a": 5.239, "c": 14.04}, "sites": [["Mg", "6a", 0, 0, 0], ["Sn", "6a", 0, 0, 0.209], ["O", "18b", 0.0355, 0.3634, 0.2741]], "relaxed_in": "r²SCAN", "starting_structure": "a calculated one from the Alexandria database"}, "values": {"electron_mass_mₑ": 0.33, "electron_masses_by_direction_mₑ": {"in the ab plane": 0.34, "along c": 0.32}, "electron_density_of_states_mass_mₑ": 0.33, "effective_density_of_conduction_states_at_300_K_per_cm3": 4.7e+18, "conduction_bottom_at": "Γ", "distance_to_the_next_conduction_band_eV": 3.85, "hole_mass_mₑ": 3.0, "hole_masses_by_direction_mₑ": {"in the ab plane": 3.0, "along c": 2.9}, "hole_density_of_states_mass_mₑ": 9.3, "effective_density_of_valence_states_at_300_K_per_cm3": 7.2e+20, "valence_top_at": "near k = (0.15, 0.15, 0)", "distance_to_the_next_valence_band_eV": 0.0}, "ground_state": {"method": "r²SCAN", "program": "dft", "energy_above_hull_meV_per_atom": 6, "magnetic_order": "none"}, "run_times": {"this_property": ["r²SCAN single point with band energies, 3 runs (10 atoms, 108 k-points): from 6 s (bands at 1 k-point) to 12 s (bands at 60 k-points) on 4 vCPUs (AMD EPYC), summing to 29 s.", "r²SCAN single point with band energies, 4 runs (10 atoms, 108 k-points): from 8 s (bands at 247 k-points) to 11 s (bands at 320 k-points) on 16 vCPUs (AMD EPYC), summing to 38 s.", "BoltzTraP2, band interpolation and Boltzmann transport (10 atoms, 8 bands, 607 irreducible k-points): 37 s on 4 vCPUs (AMD EPYC).", "Together these used 15 vCPU-minutes."]}}